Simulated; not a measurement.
{"formula": "Hf2ON2", "space_group": "I4/mmm", "property": "point defect", "of": {"defect": "Al on Hf's site"}, "method": {"name": "r²SCAN supercell at one k-point, searched from several starting structures in PBEsol, corrected for its size, and set against HSE06's band edges", "program": "VASP 6.6.1, with our DFT code for the band edges and the permittivity, and pydefect 0.10.1 for the correction", "known_error": "Twenty-four acceptors' levels were 0.26 eV from measured ones on average, and mostly too deep, and localised holes were up to 0.8 eV too deep; formation energies were 0.5 eV off for Schottky and Frenkel pairs, nearly all in halides, and a like calculation of neutral oxygen vacancies was 0.8 eV off."}, "notes": ["Charges from +1 to −1 were calculated, in a supercell of 60 atoms whose images lie 10.9 Å apart. There, at one mean-value k-point, away from Γ, VASP relaxed six defect structures with PBEsol, and then, with r²SCAN, the best at each charge that the defect held. A relaxation stops, often at its first step in the second functional, once it is predicted to gain under 4 meV more in the first or 8 meV in the second, and that gain is counted. One that runs out of steps may have up to 50 meV left. The size correction (after Kumagai and Oba) uses a static permittivity of 6.4 to 15.0 by axis.", "N₂ and O₂ are taken as no richer than at 1000 K and 1 bar, and all else is at 0 K.", "The remaining notes are on the crystal's structure and ground state.", "The gap in r²SCAN is typically 20 to 30% too narrow, by our tests."], "caution": "Some of these results are doubtful; see the notes after them.", "structure": {"cell": {"a": 3.991, "c": 10.852}, "sites": [["Hf", "4e", 0, 0, 0.179], ["O", "2a", 0, 0, 0], ["N", "4d", 0, 0.5, 0.25]], "relaxed_in": "r²SCAN", "starting_structure": "a calculated one from the Open Quantum Materials Database"}, "values": {"host_band_gap_eV": 3.02, "stable_charges": [0, -1], "further_charges_may_be_stable": true, "transition_levels": [{"charges": "0/-1", "above_valence_band_eV": 0.36, "below_conduction_band_eV": 2.66}], "formation_energy_with_fermi_level_at_valence_band_top_eV": {"0": 3.73, "-1": 4.1}, "formation_energy_with_fermi_level_in_mid_gap_eV": 2.59, "growth_for_these_energies": {"favours_the_defect": "most", "chemical_potentials_from_elements_at_0_K_eV": {"Al": -2.23, "Hf": -3.0}, "in_equilibrium_with": ["the phases into which the crystal would decompose, in its place", "N₂ gas at 1000 K and 1 bar", "solid Hf₃O₃N₂ from our own calculations", "solid AlN from the Materials Project"]}, "unpaired_electrons": {"0": 1, "-1": 0}}, "ground_state": {"method": "r²SCAN", "program": "our DFT code", "energy_above_hull_meV_per_atom": 46, "magnetic_order": "none"}, "notes_on_the_results": {"notes": ["Aligned by the mean electrostatic potential, HSE06's valence-band top lies 0.43 eV below r²SCAN's, and its conduction-band bottom 0.21 eV above r²SCAN's, whose gap is 2.38 eV with the supercell's settings. These values leave out spin–orbit coupling, which hardly changes the ground state's gap. Unless it is said below, a deep level stays put while those edges move, so its depth changes by that edge's shift.", "At the level (0/−1) the hole is localised on and around one N (one with 1 Al and 3 Hf neighbours), though it is at the point of spreading. Its energy is taken from the orbital that it empties, in the distorted cell with that orbital filled, since r²SCAN would spread it out, and moves with the valence-band top from r²SCAN to HSE06. In our tests holes that spread this far over their neighbours came out 0.2 to 0.3 eV too deep in a cell of the usual size. It isn't known whether the defect can turn positive, since no starting structure put a second hole into the first one's distortion.", "At a charge of −1, it has 1 O at 1.81 Å and 4 N at 2.07 Å, where Hf had 1 O at 1.94 Å and 4 N at 2.14 Å. At a charge of 0 the defect has the localised hole. 18% of its orbital is on one N, with 14% on another N nearby. The first N's bond to Al, of 2.07 Å, lengthens by 0.21 Å, and its 3 bonds to Hf, of 2.12 Å, change by between −0.01 and +0.01 Å.", "These energies put the crystal 43 meV per atom above its competing phases of other formulas, so it is taken as level with them, which narrows the chemical potentials' range or fixes them.", "The following capture's numbers are only for information, and aren't settled, since the carrier is loosely trapped, and in GaN such a one's emission came out 0.8 eV too low. At a charge of 0 the defect can capture an electron from the conduction-band bottom, which frees 2.66 eV. The atoms then move, by 1.5 amu^½ Å in mass-weighted distance, and give 0.41 eV to phonons, so the emission peaks at 2.25 eV. Of that relaxation, 0.19 eV is the correction for the cell's size, mostly for the ions' polarisation beyond it. The motion and its forces are only those within the cell. By the forces that set off that motion, the phonons' mean energy is 58 meV, and so the Huang–Rhys factor is 7.0. That makes the band 0.36 eV wide at half its height in the cold, and 0.40 eV at 300 K. The two states' parabolas cross 3.1 eV up, which is the classical barrier to capture without light. Any error in HSE06's gap passes into these energies.", "Only the nearest neighbours are listed, so longer bonds may be left out. HSE06 often makes so wide a gap too narrow, by a few tenths of an eV or, in the widest, by over 2 eV, so levels may lie further from one edge or both than is given, and one just inside the true gap may be missed. The edges' error also passes into the formation energies of charged states, and of those with a shallow or localised carrier.", "The remaining notes are on the crystal's structure and ground state.", "The crystal's relaxation began in space group C2/m with 5 atoms in the primitive cell, and ended within 0.03 Å of the higher symmetry of space group I4/mmm.", "The crystal lies 46 meV per atom above another structure of this formula, one from the Materials Project in space group P1."]}, "run_times": {"this_property": ["Our DFT code, r²SCAN single point, 2 runs (5 atoms): 4 s (128 k-points) and 6 s (512 k-points) on 4 vCPUs (AMD EPYC).", "Our DFT code, HSE06 single point with band energies (5 atoms, 128 k-points, bands at 5 k-points): 42 s on 16 vCPUs (AMD EPYC).", "Our DFT code, r²SCAN single point with band energies (5 atoms, 243 k-points, bands at 4 k-points): 5 s on 4 vCPUs (AMD EPYC).", "Our DFT code, r²SCAN DFPT Γ-point phonons, permittivity and Born charges with their ground state (5 atoms, 192 k-points, 768-point k-mesh for the field's response in a reduced basis, 2,160-point k-mesh for the sum of the electric susceptibility): 2.3 min on 16 vCPUs (AMD EPYC).", "pydefect, finite-size charge corrections, 10 runs: 2 to 4 s each on 4 vCPUs, summing to 26 s.", "Its runs, timed or not, include those on the perfect crystal, and any on an element, but not those behind its hull of competing phases."]}}